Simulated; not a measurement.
{"formula": "Zn2Sc2O5", "space_group": "R3m", "property": "effective masses", "method": {"name": "r²SCAN without spin–orbit coupling or phonons, as the bare bands' conductivity masses, averaged over each edge's carriers at 300 K", "program": "The DFT code and BoltzTraP2 26.3.1", "known_error": "In our tests against HSE06 with spin–orbit coupling, r²SCAN's mean masses were 8% off for the electrons of 12 semiconductors and 13% off for the holes of nine, which were mostly too light."}, "notes": ["A carrier's mass is the harmonic mean over directions.", "The distance to the next band is the least at one k-point, among the states within 0.1 eV of the edge.", "Coordinates of k are in the reciprocal axes of the conventional cell.", "The remaining notes are on the crystal's structure and ground state.", "The gap in r²SCAN is typically 20 to 30% too narrow, by our tests."], "caution": "Some of these results are doubtful; see the notes after them.", "structure": {"cell": {"a": 3.341, "c": 34.065}, "sites": [["Zn", "3a", 0, 0, 0], ["Zn", "3a", 0, 0, 0.1607], ["Sc", "3a", 0, 0, 0.4138], ["Sc", "3a", 0, 0, 0.5801], ["O", "3a", 0, 0, 0.0808], ["O", "3a", 0, 0, 0.2181], ["O", "3a", 0, 0, 0.3516], ["O", "3a", 0, 0, 0.4765], ["O", "3a", 0, 0, 0.9427]], "relaxed_in": "r²SCAN", "starting_structure": "a calculated one from the Alexandria database"}, "values": {"electron_mass_mₑ": 0.78, "electron_masses_by_direction_mₑ": {"in the ab plane": 0.52, "along c": 46}, "electron_density_of_states_mass_mₑ": 2.5, "effective_density_of_conduction_states_at_300_K_per_cm3": 1e+20, "conduction_bottom_at": "near k = (0.33, 0.33, 0)", "distance_to_the_next_conduction_band_eV": 1.2, "hole_mass_mₑ": 2.1, "hole_masses_by_direction_mₑ": {"in the ab plane": 2.7, "along c": 1.5}, "hole_density_of_states_mass_mₑ": 4.3, "effective_density_of_valence_states_at_300_K_per_cm3": 2.2e+20, "valence_top_at": "Γ", "distance_to_the_next_valence_band_eV": 0.0}, "ground_state": {"method": "r²SCAN", "program": "dft", "energy_above_hull_meV_per_atom": 106, "magnetic_order": "none"}, "notes_on_the_results": {"notes": ["Three bands meet at the valence top.", "HSE06 puts the conduction bottom at Γ, so the electrons' masses may differ from these."]}, "run_times": {"this_property": ["r²SCAN single point with band energies, 4 runs (9 atoms, 100 k-points): from 7 s (bands at 1 k-point) to 17 s (bands at 227 k-points) on 4 vCPUs (AMD EPYC), summing to 47 s.", "r²SCAN single point with band energies, 3 runs (9 atoms, 100 k-points): from 8 s to 11 s (both of those: bands at 320 k-points) on 16 vCPUs (AMD EPYC), summing to 28 s.", "BoltzTraP2, band interpolation and Boltzmann transport (9 atoms, 6 bands, 549 irreducible k-points): 25 s on 4 vCPUs (Intel Xeon).", "Together these used 12 vCPU-minutes."]}}